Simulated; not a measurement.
{"formula": "Ti5Nb5P6", "space_group": "Amm2", "property": "orbital make-up of the electronic states", "method": {"name": "r²SCAN, with Löwdin's projections of the states", "program": "our DFT code", "known_error": "In our tests on 61 crystals, our DFT code and VASP agreed within 0.05 eV on a centre and 1 point on a share nine times in ten, but another choice of orbitals often changes a share by 10 to 60% of itself, and typically moves a centre by 0.1 eV, or by 0.3 for an early metal's d and 0.7 for a metal's p."}, "notes": ["Our DFT code projects the states on free atoms' orbitals, made orthogonal by Löwdin's method, and our own script averages over energy, so counts and shares are approximate.", "A shell's centre is the mean energy of the middle 80% of its filled states, over all its element's atoms, and its marks are the means around their 10% and 90% points. Its count includes its share of the bonds, so a formally empty shell has one too.", "Energies are from the Fermi level, and states are counted down to −17 eV. A shell may have gaps between its marks, so its centre is a mean and needn't be a level. Weight in a distant band can pull a mark far out, and the centre too.", "Densities of states are of both spins, and are converged to about 5%, except beside narrow peaks and in dips. Those at the Fermi level are averaged over about 0.1 eV, so beside a steep edge they take in its tail.", "The rest of the states lies in shells that aren't named, such as most elements' outer s, or in no orbital, as between the atoms. Most metals' empty p shells aren't projected on, so their neighbours' counts and shares take in part of that weight."], "values": {"filled_shells": {"Ti 3d": {"electrons_per_atom": 3.1, "centre_eV": -2.21, "lower_mark_eV": -6.4, "upper_mark_eV": -0.4}, "Nb 4d": {"electrons_per_atom": 4.4, "centre_eV": -2.63, "lower_mark_eV": -7.1, "upper_mark_eV": -0.4}, "P 3p": {"electrons_per_atom": 3.6, "centre_eV": -4.82, "lower_mark_eV": -6.6, "upper_mark_eV": -3.0}}, "states_at_the_fermi_level_per_eV_per_atom": 0.59, "mean_states_per_eV_per_atom_in_ranges_from_the_fermi_level": {"−1.5 to 0 eV": 0.64, "−0.3 to 0 eV": 0.64, "0 to 0.3 eV": 0.62, "0 to 1.5 eV": 0.65}, "shares_at_the_fermi_level_percent": {"Nb 4d": 49, "Ti 3d": 38, "P 3p": 5, "the rest": 8}, "states_at_the_fermi_level_per_eV_per_atom_of_its_element": {"Ti 3d": 0.71, "Nb 4d": 0.93, "P 3p": 0.076}}, "structure": {"cell": {"a": 5.098, "b": 12.673, "c": 7.303}, "sites": [["Ti", "2a", 0, 0, 0], ["Ti", "8f", 0.2494, 0.1668, 0.2482], ["Nb", "2b", 0.5, 0, 0.4925], ["Nb", "4d", 0, 0.1276, 0.6205], ["Nb", "4e", 0.5, 0.1274, 0.8764], ["P", "2a", 0, 0, 0.3539], ["P", "2b", 0.5, 0, 0.1392], ["P", "4d", 0, 0.1935, 0.9448], ["P", "4e", 0.5, 0.1962, 0.552]], "relaxed_in": "r²SCAN", "starting_structure": "a calculated one from the Alexandria database"}, "ground_state": {"method": "r²SCAN", "program": "our DFT code", "energy_above_hull_meV_per_atom": 59, "magnetic_order": "none"}, "notes_on_the_results": {"notes": ["Within 1.5 eV of the Fermi level the density of states, per eV and atom and averaged over about 0.1 eV, is highest (1.04) at the upper end of that range. Within 1.5 eV of the Fermi level it is lowest (0.35) at +0.35 eV."]}, "run_times": {"this_property": ["Our DFT code, r²SCAN single point with density of states (16 atoms, 252 k-points, 1,573-point k-mesh for the density of states): 70 s on 16 vCPUs (AMD EPYC)."]}}